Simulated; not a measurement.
{"series": "Loss of OiPr from Zr(OiPr)3Z as a radical, in the gas", "what_changes": "the ligand Z, which stays", "about": "These values are gathered from the members' own records, and the series may have further members that aren't given here. A pair of members is compared in the methods that have both. The methods disagree on it if two put it in opposite orders, each by more than any stated margin, and it's otherwise too close to tell if one is within that margin. Signs are counted likewise. A percentage is null where the mean size is within the margin. Agreement between methods doesn't show that they're right.", "quantities": [{"quantity": "the reaction's enthalpy at 298 K, in kJ/mol", "methods_and_checks": ["Single points, in Gaussian bases, on PBE0-D3(BJ) structures, with shared vibrational and spin–orbit terms. CCSD(T) is in a triple-zeta basis, with MP2's correction to quadruple zeta. A member may never have been made. The check that follows covers only the members that are marked as within it. On 30 measured transition metals' bond enthalpies (nearly all to F, Cl or methyl, and none of them to Zr or Hf), ωB97M-V is off by a mean of 18 kJ/mol (4.8%), and passes the marks that were set beforehand."], "members": [{"member": "ZrCp(OiPr)3 (Z = Cp)", "ωB97M-V": 451.0, "PBE0-D3(BJ)": 433.9, "r²SCAN-D4": 431.6, "ωB97M(2)": 455.9}, {"member": "Zr(MeCp)(OiPr)3 (Z = MeCp, methylcyclopentadienyl)", "ωB97M-V": 452.5, "PBE0-D3(BJ)": 434.0, "r²SCAN-D4": 432.6, "ωB97M(2)": 457.4}, {"member": "ZrCl(OiPr)3 (Z = Cl)", "ωB97M-V": 484.0, "PBE0-D3(BJ)": 468.9, "r²SCAN-D4": 463.4, "ωB97M(2)": 488.1, "CCSD(T)": 493.4}, {"member": "Zr(NMe2)(OiPr)3 (Z = NMe2, dimethylamido)", "ωB97M-V": 479.1, "PBE0-D3(BJ)": 461.2, "r²SCAN-D4": 454.7, "ωB97M(2)": 480.4, "CCSD(T)": 484.7}, {"member": "Zr(OiPr)4 (Z = OiPr, isopropoxo)", "ωB97M-V": 479.3, "PBE0-D3(BJ)": 462.1, "r²SCAN-D4": 455.3, "ωB97M(2)": 481.0}], "agreement": {"margin": 4.0, "all methods": {"on_each_member's_sign": {"agree": 5, "disagree": 0}, "on_each_pair's_order": {"agree": 8, "disagree": 0, "too_close_to_tell": 2}}, "PBE0-D3(BJ) against ωB97M-V": {"on_each_member's_sign": {"agree": 5, "disagree": 0}, "on_each_pair's_order": {"agree": 8, "disagree": 0, "too_close_to_tell": 2}, "mean_difference": -17.2, "mean_absolute_difference_as_percent_of_the_mean_size": 3.7, "mean_absolute_difference_in_changes_between_members_as_percent_of_their_mean_size": 8.2}, "r²SCAN-D4 against ωB97M-V": {"on_each_member's_sign": {"agree": 5, "disagree": 0}, "on_each_pair's_order": {"agree": 8, "disagree": 0, "too_close_to_tell": 2}, "mean_difference": -21.7, "mean_absolute_difference_as_percent_of_the_mean_size": 4.6, "mean_absolute_difference_in_changes_between_members_as_percent_of_their_mean_size": 15.2}, "ωB97M(2) against ωB97M-V": {"on_each_member's_sign": {"agree": 5, "disagree": 0}, "on_each_pair's_order": {"agree": 8, "disagree": 0, "too_close_to_tell": 2}, "mean_difference": 3.38, "mean_absolute_difference_as_percent_of_the_mean_size": 0.7, "mean_absolute_difference_in_changes_between_members_as_percent_of_their_mean_size": 11.2}, "CCSD(T) against ωB97M-V": {"on_each_member's_sign": {"agree": 2, "disagree": 0}, "on_each_pair's_order": {"agree": 1, "disagree": 0}, "mean_difference": 7.5, "mean_absolute_difference_as_percent_of_the_mean_size": 1.6, "mean_absolute_difference_in_changes_between_members_as_percent_of_their_mean_size": 77.6}}}, {"quantity": "the length of the bond that breaks, in Å", "methods_and_checks": ["Relaxed in PBE0-D3(BJ), in the DFT code. On 33 measured gas-phase bond lengths, PBE0-D3(BJ) is off by a mean of 0.009 Å (0.5%), and passes the marks that were set beforehand."], "members": [{"member": "ZrCp(OiPr)3 (Z = Cp)", "PBE0-D3(BJ)": 1.935}, {"member": "Zr(MeCp)(OiPr)3 (Z = MeCp, methylcyclopentadienyl)", "PBE0-D3(BJ)": 1.936}, {"member": "ZrCl(OiPr)3 (Z = Cl)", "PBE0-D3(BJ)": 1.907}, {"member": "Zr(NMe2)(OiPr)3 (Z = NMe2, dimethylamido)", "PBE0-D3(BJ)": 1.939}, {"member": "Zr(OiPr)4 (Z = OiPr, isopropoxo)", "PBE0-D3(BJ)": 1.928}]}]}